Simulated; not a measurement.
{"formula": "Ba3CaTc2O9", "space_group": "P-3m1", "property": "refractive index and optical absorption", "method": {"name": "r²SCAN by independent particles, moved to HSE06's gap, without excitons, local fields, phonons or spin–orbit coupling", "program": "dft", "known_error": "Our tests don't cover a spectrum that fails its checks."}, "notes": ["Optical spectrum by independent particles, in the DFT code with r²SCAN, without excitons, local fields, phonons or spin–orbit coupling. Every transition is moved up by 1.28 eV, which makes the least direct gap 1.40 eV, as in HSE06. That is also its band gap.", "The remaining notes are on the crystal's structure and ground state.", "r²SCAN can choose the wrong magnetic order, or give one to a crystal that really has none."], "caution": "Some of these results are doubtful; see the notes after them.", "values": {"refractive_index_at_589_nm": null, "onset_of_direct_absorption_at_1_per_μm_eV": null}, "structure": {"cell": {"a": 5.822, "c": 7.176}, "sites": [["Ba", "1a", 0, 0, 0], ["Ba", "2d", "1/3", "2/3", 0.3337], ["Ca", "1b", 0, 0, 0.5], ["Tc", "2d", "1/3", "2/3", 0.8399], ["O", "3e", 0.5, 0, 0], ["O", "6i", 0.1791, 0.8209, 0.688]], "relaxed_in": "r²SCAN", "starting_structure": "a calculated one from the Alexandria database"}, "ground_state": {"method": "r²SCAN", "program": "dft", "energy_above_hull_meV_per_atom": 0, "magnetic_order": "antiferromagnetic", "kind_of_order_is_decided_in_this_method": false}, "notes_on_the_results": {"notes": ["The unshifted direct gap is under 0.15 eV. The dipoles grow as one over that gap, and a shift doesn't shrink them, so the absorption near the edge can be far too high. So none of the figures in these notes is given as a value.", "The transition across r²SCAN's least direct gap is forbidden or nearly so: its Kane energy 2|p|²/m is under 0.01 eV. No transition at that point up to 3.0 eV higher has a mean Kane energy of 1 eV.", "Averaged over polarisations, absorption reaches 1 per μm (10⁴ cm⁻¹) at 1.42 eV, which is 0.02 eV above the band gap of 1.40 eV, and 10 per μm at 1.61 eV. At 589 nm (2.10 eV) it is 61 per μm.", "Some polarisation reaches 1 per μm at 1.41 eV, and at 1.65 eV all of them do, a spread of 0.24 eV. By axis, it is first reached at 1.42 eV across c and 1.41 eV along c.", "Up to 8 eV, the mean ε₂, smoothed by 0.1 eV, has 5 peaks, of which the lowest in energy and the most prominent are 27 at 1.8 eV, 5.3 at 2.7 eV, 4.4 at 3.1 eV and 4.9 at 5.3 eV.", "With the ions held, the mean permittivity is 9.57 in the static limit, for a long-wave index of 3.09 and a birefringence of 1.484. At 589 nm the mean refractive index is 1.40 (1.66 across c and 0.75 along c), with a birefringence of 0.710. That photon's energy lies above the direct gap, so the index there is the real part of a complex one, and can change fast with the wavelength. The mean index doesn't rise from 656 nm to 486, where it is 2.98 and 2.46, so it has no Abbe number.", "Sunlight (AM1.5G) offers 33.0 mA/cm² above the band gap of 1.40 eV, of which a film 500 nm thick on a mirror, with no reflection at its front, absorbs 31.2. With only the radiative loss of a perfect absorber with that gap, the film's efficiency would be 31.6%.", "The shift exceeds the gap that it corrects, so the strength of the absorption near the edge is uncertain. In a magnet one shift for all transitions is crude, and those within an ion's own shell, which colour many such crystals, are missing. Its magnetic order, with its orbitals, has less symmetry than the given structure, and so adds to any difference between polarisations. Domains, or warmth, would average that part out.", "The order of its spins splits polarisations that the given structure makes alike, so the spread of the onsets is unsure, and the birefringence may owe something to that order.", "HSE06 can hold up moments and open a false gap in a compound of a 4d or 5d metal that is really a metal, as many ruthenates and molybdates are.", "The remaining notes are on the crystal's structure and ground state.", "The magnetic order is in doubt, since the runs that ranked the orders may have filled the orbitals differently.", "In its magnetic order, a distortion strains the crystal by up to 1.5% and shifts atoms by up to 0.02 Å, which is averaged out in the structure that is given.", "Without a U, the gap in r²SCAN of a compound with moments on an open d shell can be several times too narrow."]}, "run_times": {"this_property": ["HSE06 single point with band energies (30 atoms, 30 k-points, bands at 8 k-points, spin-polarised): 2.3 min on 16 vCPUs (Intel Xeon).", "HSE06 single point with band energies (30 atoms, 30 k-points, bands at 8 k-points, spin-polarised): 2.7 min on 32 vCPUs (Intel Xeon).", "PBEsol+U single point, 6 runs (30 atoms, 9 k-points, spin-polarised): 10 to 24 s each on 4 vCPUs (Intel Xeon), summing to 1.8 min.", "PBEsol+U search for the lowest filling of the orbitals (30 atoms, 9 k-points, spin-polarised, light settings): 7.6 min on 4 vCPUs (Intel Xeon).", "r²SCAN single point with independent-particle optics (30 atoms, 288 k-points, 274 bands, k·p interpolation between the k-points, spin-polarised): 5.0 min on 16 vCPUs (Intel Xeon).", "r²SCAN single point with independent-particle optics (30 atoms, 288 k-points, 1 k-point for the optics, 95 empty bands, spin-polarised): 1.9 min on 16 vCPUs (Intel Xeon).", "Together these used 4.5 vCPU-hours."]}}